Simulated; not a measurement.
{"subject": "Segregation of Al in place of Ti to the coincidence interface of C54 TiSi2(001) with Ru(0001)", "series": ["Guests in place of Ti at the coincidence interface of C54 TiSi2(001) with Ru(0001), in which the guest changes", "Al in place of Ti at the interfaces of TiSi2 (C54), in which the other material or the faces that meet changes"], "method": "Plane-wave PAW r²SCAN, at a cutoff of 450 eV, with no spin–orbit coupling, zero-point energy or entropy. The periodic cell has 132 sites and one guest for every 0.79 nm² of the interface, 9.5 Å from its images. Its size is fixed, and its second interface, whose atoms are held, is 14.9 Å away across the TiSi2. The learned potential PET-MAD proposed forms at the interface from 24 starts. r²SCAN relaxed 2 of those forms, mostly the likeliest to be lowest. The perfect crystal, in a cell of 96 sites, was searched likewise. Throughout, the perfect crystal included, the guest replaces one Ti atom. It may prefer another sort of site, which isn't compared here. A guest beside a vacancy wasn't tried, and a large one may lie lower there. Nor was it tried on the sites of the Ru or inside that, where it may lie lower. Relaxations ran to 0.015 eV/Å, looser than the program's default, on 6 k-points with a Gaussian smearing of 0.25 eV. Each energy is a single point on 31 k-points, at a smearing of 0.15 eV, with a search for lower electronic states, extrapolated to no smearing. In those the program solves a few k-points and interpolates to the rest, which isn't its default, and the search's trials take a coarser mesh. The other cells' meshes are about as dense. The other methods are such single points on r²SCAN's lowest structures, scaled to their own volume of TiSi2: PBEsol (360 eV, lengths × 0.996) and RPBE (360 eV, lengths × 1.0114). Neighbours are an element's atoms up to 1.25 times as far as its nearest. A segregation energy is a form's energy less that of the guest's lowest form in the perfect crystal, so a negative one means that the interface binds it. Whether the guest would dissolve or precipitate isn't tested.", "known_errors": "In our tests on 6 cases at interfaces, twice the area moved the lowest segregation energy by 0.04 eV on average (8% of the mean size, and at most 0.11 eV), and the change in the work of separation by 0.07 eV on average (8% of the mean size, and at most 0.18 eV). Harder searches on other potentials found a form over 0.05 eV lower, in the bulk or at the interface, in none of 20 random cases, and on the faces in 4 of 20. None of those tests had a compound wire or SiO2. ", "lab_check": "Too few measurements could be compared to pass or fail our segregation energies at interfaces. Against the only one, a loosely measured enthalpy at Al's interface with Al₂O₃, r²SCAN bound the guest too weakly, by 57% of the measured size.", "clean_interface": {"method": "r²SCAN", "surface_cells_of_wire_and_partner": [1, 3], "angle_between_their_shortest_lattice_vectors_deg": 29.9, "wire_strain_percent": 0, "partner_principal_strains_percent": [2.0, 1.4], "wire_thickness_A": 14.9, "partner_thickness_A": 8.4, "wire_atoms_in_a_full_layer": 12, "wire_atoms_added_at_the_interface": 0, "wires_outer_layers": [{"atoms": 12, "spacing_from_the_partners_first_layer_A": 1.99}], "pairs_across_the_interface": {"Si-Ru": {"shortest_A": 2.45, "within_3.08_A": {"pairs_per_nm2": 30.5, "mean_A": 2.51}}, "Ti-Ru": {"shortest_A": 2.61, "within_3.67_A": {"pairs_per_nm2": 15.3, "mean_A": 2.63}}}, "work_of_separation_J_m2": 4.92, "work_of_parting_one_layer_within_the_wire_J_m2": 3.43, "found_by": "learned potentials' searches over translations and the number of the wire's formula units, with the lowest forms relaxed in r²SCAN. The orientation and termination were chosen, and the interface was kept sharp."}, "in_the_perfect_crystal": [{"form": "in place of Ti", "r²SCAN": {"site_without_the_guest": {"neighbours": "10 Si at a mean 2.67 Å and 4 Ti at a mean 3.19 Å", "Voronoi_volume_A3": 14.0}, "guest_to_neighbours_A": {"Si": [2.6, 2.6, 2.6, 2.6, 2.83, 2.83, 2.83, 2.83, 2.88, 2.89], "Ti": [3.18, 3.18, 3.18, 3.19]}, "guest_Voronoi_volume_A3": 15.1, "largest_move_of_the_host_A": 0.11, "guest_Bader_charge_e": 1.82}}], "at_the_interface": [{"form": "in place of Ti, 1.1 Å from the plane (the tightest site)", "such_places_per_nm2": 5.09, "r²SCAN": {"site_without_the_guest": {"neighbours": "8 Si at a mean 2.70 Å, 3 Ru at a mean 2.63 Å and 2 Ti at a mean 3.14 Å", "Voronoi_volume_A3": 13.8}, "guest_to_neighbours_A": {"Si": [2.52, 2.54, 2.73, 2.76, 2.84, 2.88, 2.88, 2.88], "Ru": [2.6, 2.6, 2.64], "Ti": [3.03, 3.2]}, "guest_Voronoi_volume_A3": 14.2, "largest_move_of_the_host_A": 0.1, "guest_Bader_charge_e": 1.96, "segregation_energy_eV": -1.84}}, {"form": "in place of Ti, 3.2 Å from the plane (the roomiest site)", "such_places_per_nm2": 5.09, "r²SCAN": {"site_without_the_guest": {"neighbours": "10 Si at a mean 2.68 Å and 4 Ti at a mean 3.18 Å", "Voronoi_volume_A3": 14.2}, "guest_to_neighbours_A": {"Si": [2.61, 2.63, 2.64, 2.68, 2.82, 2.82, 2.82, 2.86, 2.87, 2.91], "Ti": [3.01, 3.2, 3.2, 3.23]}, "guest_Voronoi_volume_A3": 15.3, "largest_move_of_the_host_A": 0.11, "guest_Bader_charge_e": 1.68, "segregation_energy_eV": -0.37}}], "lowest_form": {"segregation_energy_eV": {"r²SCAN": -1.84, "PBEsol": -1.77, "RPBE": -1.74}, "agreement": "The methods agree on the sign. In r²SCAN, PBEsol and RPBE the interface binds the guest. They span 0.10 eV, or 5% of the largest."}, "cohesion": {"method": "The cell is parted between its two materials by 13 Å of vacuum, with a dipole correction, and relaxed. The change in the work of separation is the guest's energy on the faces less that in its lowest form at the interface (Rice and Wang's measure), so a positive one strengthens it and a negative one embrittles it. This is ideal brittle parting, with no plasticity, and it matters only as far as the guest gathers there. r²SCAN relaxed 5 of the potential's forms on the faces. The two materials stay joined at the cell's second interface.", "lab_check": "This sort missed its lab check, of the sign of a guest's effect on adhesion. With the guest in the lowest form that counted on either face, r²SCAN (in some cases r²SCAN+rVV10) had the right sign in 12 of 13 cases where it lowers a measured adhesion, and in 6 of 11 where it raises one (3 of 11 before we found values on oxides' faces unsound, and stopped counting them). With the guest kept on the wire's face those were 9 of 13 and 9 of 11. Most of the measurements are loose, and a bare face can be far more reactive than a real one.", "with_the_guest_on_the_face_of_the_wire": {"form": "in place of Ti, 0.1 Å beneath the outermost plane of the face of TiSi2", "r²SCAN": {"site_without_the_guest": {"neighbours": "8 Si at a mean 2.70 Å and 2 Ti at a mean 3.18 Å"}, "guest_to_neighbours_A": {"Si": [2.5, 2.54, 2.65, 2.8, 2.93, 2.95, 3.06, 3.09], "Ti": [3.08, 3.1]}, "largest_move_of_the_host_A": 0.42, "guest_Bader_charge_e": 1.17, "change_in_work_function_eV": 0.16, "segregation_energy_eV": -2.12}, "change_in_work_of_separation_eV_per_guest": {"r²SCAN": -0.28, "PBEsol": -0.34, "RPBE": -0.27}, "at_this_coverage": {"r²SCAN": {"J_m2": -0.06, "percent_of_the_clean_work": -1.2}}, "agreement": "The methods agree on the sign. In r²SCAN, PBEsol and RPBE it lowers the work of this parting, which isn't the easiest. They span 0.07 eV, or 21% of the largest."}, "with_the_guest_on_the_face_of_the_other_material": {"form": "1.8 Å beyond the outermost plane of the face of Ru, with one Ti site left empty on the other face", "r²SCAN": {"site_without_the_guest": {"neighbours": "8 Si at a mean 2.70 Å and 2 Ti at a mean 3.18 Å"}, "guest_to_neighbours_A": {"Ru": [2.46, 2.47, 2.47]}, "largest_move_of_the_host_A": 0.37, "guest_Bader_charge_e": 1.12, "change_in_work_function_eV": -0.28, "segregation_energy_eV": -2.36}, "change_in_work_of_separation_eV_per_guest": {"r²SCAN": -0.52, "PBEsol": -0.44, "RPBE": -0.4}, "at_this_coverage": {"r²SCAN": {"J_m2": -0.11, "percent_of_the_clean_work": -2.2}}, "agreement": "The methods agree on the sign. In r²SCAN, PBEsol and RPBE it lowers the work of separation of the interface. They span 0.12 eV, or 23% of the largest."}, "notes_on_the_results": {"doubts": ["The clean TiSi2 parts more easily within itself, so this isn't where the joint would break, and its own atoms may also gain by staying on the other face."]}}, "structure": {"about": "The lowest form at the interface, relaxed in r²SCAN, in Å, from the guest outwards. The interface is normal to z.", "cell": [[9.515, 0.0, 0.0], [4.715, 8.265, 0.0], [-1.969, -2.081, 23.231]], "atoms": "Al 0.00 0.00 0.00; Si 0.09 -1.44 -2.07; Si 0.19 1.50 -2.04; Ru -0.79 1.35 2.07; Ru -0.78 -1.43 2.03; Ru 1.58 -0.03 2.11; Si -2.34 1.37 0.22; Si -2.39 -1.36 0.22; Si 2.48 -1.37 0.23; Si 2.51 1.39 0.24; Si 0.01 2.87 0.26; Si 0.09 -2.87 0.25; Ti -2.26 0.02 -2.01; Ti 2.52 0.03 -1.98; Ru 1.58 2.72 2.13; Ru -3.18 -0.04 2.20; Ru 1.61 -2.80 2.15; Si -2.19 -2.67 -2.01; Si -2.28 2.74 -2.03; Si 2.47 2.74 -2.03; Si 2.55 -2.68 -2.03; Ru 0.00 -0.04 4.22; Si -1.00 -0.62 -4.16; Si 1.29 0.70 -4.15; Ti 0.12 4.15 -1.98; Ti -4.70 0.03 0.04; Ru -3.19 2.72 2.13; Ti -2.31 -4.10 0.06; Ru 3.98 1.34 2.17; Ru -3.16 -2.80 2.16; Ti -1.06 2.10 -4.16; Ru -0.78 -4.19 2.22; Ti 1.35 -2.02 -4.17; Ru 2.36 1.32 4.27; Ru -0.02 2.71 4.28; Ru -2.37 1.34 4.27; Ru 2.38 -1.39 4.27; Ru -2.36 -1.41 4.28; Ru 0.01 -2.79 4.27; Si -4.65 -1.39 -2.04; Si -4.67 -2.78 0.22; Si -3.47 0.70 -4.16; Si -1.07 -3.43 -4.15; Si 4.92 1.45 -2.04; Si 4.78 2.79 0.22; Si 1.35 3.52 -4.16; Si 3.74 -0.62 -4.16; Ti -3.41 -2.02 -4.16; Ti 3.69 2.11 -4.16; Ru -5.52 -1.42 2.14; Ru -4.76 -0.04 4.27; Ru -2.37 -4.17 4.27; Si -1.08 0.72 -6.30; Si 1.37 -0.63 -6.30; Ru -0.79 1.33 6.34; Ru -0.77 -1.41 6.34; Ru 1.57 -0.04 6.36; Ti -1.04 -2.03 -6.30; Ti 4.88 4.17 -1.99; Ti 1.32 2.11 -6.29; Ru 4.75 2.72 4.30; Ru -4.74 -2.79 4.30; Ru 1.58 2.71 6.34; Ru 1.60 -2.79 6.34; Ru -3.18 -0.04 6.37; Si -3.39 -0.63 -6.29; Ru -5.54 -4.15 2.22; Si -1.03 3.51 -6.29; Si 1.32 -3.42 -6.30; Si 3.68 0.72 -6.29; Ti 3.72 -2.02 -6.29; Ru 3.96 1.33 6.35; Ru -3.18 2.71 6.35; Ru -3.15 -2.79 6.35; Ru -0.78 -4.17 6.38; Si -5.82 -3.44 -4.16; Si -3.44 -3.42 -6.29; Si 3.73 3.50 -6.29; Ti -7.06 -4.10 0.04; Si 6.11 3.52 -4.16; Ti 0.15 0.05 -8.42; Ru 0.01 -0.04 8.52; Ru -5.54 -1.42 6.35; Si -2.20 1.45 -8.43; Si -2.27 -1.34 -8.43; Si 0.20 -2.69 -8.43; Ru 2.36 1.33 8.44; Ru -2.40 1.33 8.44; Si 0.09 2.79 -8.43; Si 2.49 -1.34 -8.43; Ru 0.00 -2.81 8.44; Ru -0.02 2.72 8.49; Ru -2.37 -1.41 8.49; Si 2.56 1.45 -8.43; Ru 2.39 -1.41 8.49; Ti 6.08 2.11 -6.29; Ru -7.13 -4.17 4.27; Ru -5.54 -4.18 6.38; Ti 2.51 4.18 -8.42; Ti 4.91 0.05 -8.42; Ru -4.75 -0.04 8.52; Ru -2.35 -4.17 8.52; Si -4.55 -2.68 -8.43; Ru -4.76 -2.81 8.44; Ru 4.74 2.72 8.49; Si 4.85 2.79 -8.43; Si -0.74 1.40 10.42; Si -0.69 -1.43 10.42; Si 0.10 -1.33 -10.55; Si 0.18 1.44 -10.56; Ti 1.68 -0.03 10.59; Ti -2.24 0.06 -10.59; Ti 2.52 0.06 -10.59; Si 1.67 2.70 10.42; Si 1.66 -2.73 10.42; Ti -3.07 -0.03 10.59; Si -2.17 -2.70 -10.56; Si -2.30 2.80 -10.55; Si 2.45 2.80 -10.55; Si -3.09 2.70 10.42; Si 2.58 -2.70 -10.56; Si -3.10 -2.73 10.42; Si 4.01 1.40 10.42; Ti 0.12 4.19 -10.59; Ti -0.67 -4.16 10.59; Si -4.66 -1.33 -10.55; Si 4.94 1.44 -10.56; Si -5.44 -1.43 10.42; Ru -7.11 -4.17 8.52; Ti 7.26 4.18 -8.42; Ti 4.88 4.19 -10.59; Ti -5.43 -4.16 10.59"}, "run_times": ["relaxations with the learned potential PET-MAD, which propose the guest's sites, 3 runs (96 to 132 atoms): 46 to 165 s each on 16 vCPUs (AMD EPYC, Intel Xeon).", "r²SCAN relaxation, 13 runs (96 to 132 atoms): 79 to 1,099 s each on 8 vCPUs (AMD EPYC, AMD EPYC 9755, Intel Xeon).", "r²SCAN single point, with a search for lower electronic states, in the DFT code, 2 runs (96 atoms): 330 to 515 s each on 8 vCPUs (AMD EPYC, Intel Xeon).", "PBEsol stresses of the perfect crystal, for its lattice, in the DFT code (6 atoms): 76 s on 16 vCPUs (AMD EPYC).", "PBEsol single point, with a search for lower electronic states, in the DFT code, 2 runs (96 atoms): 213 to 216 s each on 8 vCPUs (AMD EPYC, Intel Xeon).", "RPBE stresses of the perfect crystal, for its lattice, in the DFT code (6 atoms): 59 s on 16 vCPUs (AMD EPYC).", "RPBE single point, with a search for lower electronic states, in the DFT code, 2 runs (96 atoms): 146 to 179 s each on 8 vCPUs (AMD EPYC).", "r²SCAN single point, with a search for lower electronic states, in the DFT code, 3 runs (132 atoms): 575 to 785 s each on 16 vCPUs (AMD EPYC).", "PBEsol single point, with a search for lower electronic states, in the DFT code (132 atoms): 398 s on 16 vCPUs (Intel Xeon).", "PBEsol single point, with a search for lower electronic states, in the DFT code, 2 runs (132 atoms): 18 to 25 s each on one H200.", "RPBE single point, with a search for lower electronic states, in the DFT code, 2 runs (132 atoms): 290 to 291 s each on 16 vCPUs (AMD EPYC, Intel Xeon).", "r²SCAN single point, with a search for lower electronic states, in the DFT code (132 atoms): 56 s on one H200.", "r²SCAN single point, with a search for lower electronic states, in the DFT code, 2 runs (132 atoms): 80 to 89 s each on one H100.", "PBEsol single point, with a search for lower electronic states, in the DFT code, 2 runs (132 atoms): 28 to 38 s each on one H100.", "RPBE single point, with a search for lower electronic states, in the DFT code, 2 runs (132 atoms): 25 to 44 s each on one H100.", "RPBE single point, with a search for lower electronic states, in the DFT code (132 atoms): 22 s on one H200."]}